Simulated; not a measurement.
{"formula": "Hf5NiSn3", "space_group": "P6_3/mcm", "property": "surface energy and work function", "of": {"face": "(1 0 -1 1)", "termination": "half a plane of Hf2Ni, with Sn at 0.65 Å beneath it as cut"}, "method": {"name": "r²SCAN on a slab", "program": "dft"}, "notes": ["The cut leaves half of one plane on each side, and a face that ends in a whole plane can have very different values.", "The cut breaks 21.2 Hf–Sn (2.95 to 3.13 Å), 20.0 Hf–Hf (2.89 to 3.60 Å), 3.7 Hf–Ni (2.59 Å), 3.7 Sn–Sn (3.42 Å) and 1.2 Ni–Ni (2.89 Å) bonds per nm², for the two new faces together.", "The slab is bare and stoichiometric. A learned potential (PET-OMat) chose its cut and starting positions, from which r²SCAN relaxed it.", "The values leave out spin–orbit coupling."], "caution": "Some of these results are doubtful; see the notes after them.", "values": {"surface_energy_J_per_m2": null, "work_function_eV": null}, "structure": {"cell": {"a": 8.541, "c": 5.779}, "sites": [["Hf", "4d", "1/3", "2/3", 0], ["Hf", "6g", 0.252, 0, 0.25], ["Ni", "2b", 0, 0, 0], ["Sn", "6g", 0.6068, 0, 0.25]], "relaxed_in": "r²SCAN", "starting_structure": "a calculated one from the Materials Project", "slab": {"atoms": 108, "thickness_A": 13.7, "surface_cell": {"a": 10.31, "b": 15.88, "gamma": 78.2}}}, "ground_state": {"method": "r²SCAN", "program": "dft", "energy_above_hull_meV_per_atom": 42, "magnetic_order": "none"}, "notes_on_the_results": {"notes": ["More than 3.5 Å below the face, neighbouring atoms move 0.8 Å against each other as the slab relaxes, so it may no longer be a piece of this crystal. So its figures are unreliable, and none is given as a value."], "on_the_method": {"known_error": "None applies, since it gives no value."}}, "run_times": {"this_property": ["The learned potential PET-OMat, first guess at the structure, which DFT may not use (18 atoms): 8 s on 4 vCPUs (Intel Xeon).", "The learned potential PET-OMat, screening and relaxations of candidate slabs, 3 runs (at most 112 atoms): from 52 s (1 face) to 6.8 min (12 faces) on 16 vCPUs (AMD EPYC), summing to 10 min.", "r²SCAN relaxation in a fixed cell (36 atoms, 35 k-points, cell with vacuum, 7 steps): 3.3 min on 4 vCPUs (Intel Xeon 6975P-C).", "r²SCAN relaxation in a fixed cell, 3 runs (cell with vacuum): from 93 s (36 atoms, 25 k-points, 6 steps) to 18 min (54 atoms, 20 k-points, 12 steps) on 16 vCPUs (Intel Xeon), summing to 27 min.", "r²SCAN relaxation in a fixed cell (108 atoms, 12 k-points, cell with vacuum, 10 steps): 30 s on one H100 GPU.", "r²SCAN single point, 3 runs: from 2.3 min (36 atoms, 70 k-points, cell with vacuum) to 4.7 min (36 atoms, 336 k-points) on 4 vCPUs, summing to 11 min.", "r²SCAN single point, 6 runs: from 34 s (18 atoms, 588 k-points) to 11 min (54 atoms, 42 k-points, cell with vacuum) on 16 vCPUs, summing to 21 min.", "r²SCAN single point (108 atoms, 24 k-points, cell with vacuum): 17 s on one H100 GPU.", "Together these used 17 vCPU-hours and 47 s of an H100.", "These runs were for 5 cuts of its faces together."]}}